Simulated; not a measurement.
{"formula": "AlOCl", "space_group": "Pmmn", "property": "electric field gradients and quadrupole couplings", "method": {"name": "r²SCAN+rVV10", "program": "dft", "known_error": "In our tests on 74 crystals, 83 quadrupole couplings of various elements lay typically 10% from the measured ones, and within 25% four times in five, though small ones can be far off."}, "notes": ["The gradients are for atoms at rest. Vzz is the tensor's principal value of largest size. A coupling is the size of eQVzz/h, for the isotope's tabulated quadrupole moment Q (Stone, IAEA, INDC(NDS)-0833, 2021).", "The remaining notes are on the crystal's structure and ground state.", "The gap in r²SCAN+rVV10 is typically 20 to 30% too narrow, by our tests."], "caution": "Some of these results are doubtful; see the notes after them.", "structure": {"origin_choice": 2, "cell": {"a": 3.142, "b": 3.612, "c": 7.787}, "sites": [["Al", "2a", 0.25, 0.25, 0.1056], ["O", "2b", 0.25, 0.75, 0.0496], ["Cl", "2b", 0.25, 0.75, 0.6797]], "relaxed_in": "r²SCAN+rVV10", "starting_structure": "a calculated one from the Materials Project"}, "values": {"sites": {"Al": {"Vzz_1e21_V_per_m2": -2.06, "asymmetry": 0.33, "isotope": "27Al", "quadrupole_coupling_size_MHz": 7.31, "highest_NQR_line_MHz": 2.15}, "O": {"Vzz_1e21_V_per_m2": -1.76, "asymmetry": 0.92, "isotope": "17O", "quadrupole_coupling_size_MHz": 1.09, "highest_NQR_line_MHz": 0.293}, "Cl": {"Vzz_1e21_V_per_m2": -9.37, "asymmetry": 0.18, "Vzz_axis": "along b", "isotope": "35Cl", "quadrupole_coupling_size_MHz": 18.5, "highest_NQR_line_MHz": 9.31}}}, "ground_state": {"method": "r²SCAN+rVV10", "program": "dft", "energy_above_hull_meV_per_atom": 5, "magnetic_order": "none"}, "notes_on_the_results": {"notes": ["By Löwdin's projections, Cl's p orbital along the axis of Vzz holds 1.91 electrons, and the two across it 1.74 each on average. These counts move charge from anions to cations, so they compare only between sites with like neighbours, and to about 0.03 electron. In our tests an imbalance of under 0.2 electron followed the gradient poorly.", "Where the asymmetry is near 1, Vzz's sign and axis say little.", "The remaining notes are on the crystal's structure and ground state.", "An estimate puts this formula's other structure higher. It rests on a stored DFT result in the DFT code's r²SCAN, shifted by a fit to the scale of the DFT code's r²SCAN+rVV10. Only the shift depends on a structure that a learned potential relaxed."]}, "run_times": {"this_property": ["r²SCAN+rVV10 single point with electric field gradients (6 atoms, 400 k-points): 7 s on 4 vCPUs (AMD EPYC).", "r²SCAN+rVV10 single point (6 atoms, 400 k-points): 7 s on 4 vCPUs (AMD EPYC).", "Together these used 56 vCPU-seconds."]}}